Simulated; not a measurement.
{"formula": "LiInI2", "space_group": "Pnma", "property": "Bader charges", "method": {"name": "r²SCAN+rVV10, with Bader's analysis of the density", "program": "our DFT code", "known_error": "In our tests on over 100 crystals, our DFT code's and VASP's mean charges of an element differed by 0.01 e in the median, and by about 0.3 e at most, in perchlorates, where our DFT code's match a calculation with all the electrons."}, "notes": ["Sites are numbered by element in the order of the structure's list, and are given only where an element's atoms differ by 0.05 e or more.", "A Bader charge is not an oxidation state: in a salt it's usually smaller, and in an alloy it also counts how the atoms share the space.", "Our own script averages the atoms' charges, and gives any maximum of the density on a bond between two like atoms of a non-metal or metalloid to those atoms.", "The values leave out spin–orbit coupling.", "The remaining notes are on the crystal's structure and ground state.", "The gap of a halide in r²SCAN+rVV10 is typically 25 to 35% too narrow, by our tests.", "With spin–orbit coupling a gap in r²SCAN+rVV10 is usually too narrow, so it needn't be nearer the real one than the gap without."], "values": {"mean_charges_e": {"Li": 0.89, "In": 0.64, "I": -0.76}, "charges_of_unlike_sites_e": {"I1": -0.83, "I2": -0.7}, "mean_basin_volumes_Å3": {"Li": 4.0, "In": 32.0, "I": 51.0}}, "structure": {"cell": {"a": 9.317, "b": 4.745, "c": 12.808}, "sites": [["Li", "4c", 0.0548, 0.25, 0.0859], ["In", "4c", 0.2627, 0.25, 0.8075], ["I", "4c", 0.3091, 0.25, 0.5378], ["I", "4c", 0.4825, 0.25, 0.2102]], "relaxed_in": "r²SCAN+rVV10", "starting_structure": "a calculated one from the Alexandria database"}, "ground_state": {"method": "r²SCAN+rVV10", "program": "our DFT code", "energy_above_hull_meV_per_atom": 46, "magnetic_order": "none"}, "notes_on_the_results": {"notes": ["The basins leave out 3% of the cell, where the density is under 0.001 electrons per bohr³."]}, "run_times": {"this_property": ["Our DFT code, r²SCAN+rVV10 single point with Bader charges (16 atoms, 72 k-points): 15 s on 16 vCPUs (Intel Xeon)."]}}